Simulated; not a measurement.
{"formula": "CdPb2O2At2", "space_group": "C2/m", "property": "electric field gradients and quadrupole couplings", "method": {"name": "r²SCAN+rVV10", "program": "dft", "known_error": "In our tests on 74 crystals, 83 quadrupole couplings of various elements lay typically 10% from the measured ones, and within 25% four times in five, though small ones can be far off."}, "notes": ["The gradients are for atoms at rest. Vzz is the tensor's principal value of largest size. A coupling is the size of eQVzz/h, for the isotope's tabulated quadrupole moment Q (Stone, IAEA, INDC(NDS)-0833, 2021).", "Spin–orbit coupling is left out, which can move the gradients at and beside Pb and At. In our tests it moved some heavy elements' by next to nothing, and Bi's in Bi₂Se₃ by over half.", "We haven't compared a gradient at Pb and At with measurement, so the known error doesn't cover it.", "The remaining notes are on the crystal's structure and ground state.", "Nearly all the compounds of At from which the hull is built are copies of like elements' compounds, so a missing competing phase is likelier than usual.", "Spin–orbit coupling, left out unless a result names it, is strong in At. In our r²SCAN tests it raised four astatides' formation energies by 0.2 eV per At atom, lowered KAtF₄'s by as much, and narrowed the astatides' gaps by up to 0.9 eV.", "The gap of an oxide of Zn, Cd, In or tetravalent Sn in r²SCAN+rVV10 is often half the real one.", "With spin–orbit coupling a gap in r²SCAN+rVV10 is usually too narrow, so it needn't be nearer the real one than the gap without."], "caution": "Some of these results are doubtful; see the notes after them.", "structure": {"cell": {"a": 12.588, "b": 4.073, "c": 8.519, "beta": 121.94}, "sites": [["Cd", "2a", 0, 0, 0], ["Pb", "4i", 0.1967, 0, 0.795], ["O", "4i", 0.1909, 0, 0.0588], ["At", "4i", 0.4285, 0, 0.6766]], "relaxed_in": "r²SCAN+rVV10", "starting_structure": "a guess, made by putting other elements into another crystal's structure, with its cell estimated from like compounds, by learned potentials and a fit to DFT's volumes"}, "values": {"sites": {"Cd": {"Vzz_1e21_V_per_m2": -19.2, "asymmetry": 0.2}, "Pb": {"Vzz_1e21_V_per_m2": -30.8, "asymmetry": 0.68}, "O": {"Vzz_1e21_V_per_m2": -1.74, "asymmetry": 0.96, "Vzz_axis": "at 79° to its shortest bond (to Cd)", "isotope": "17O", "quadrupole_coupling_size_MHz": 1.08, "highest_NQR_line_MHz": 0.286}, "At": {"Vzz_1e21_V_per_m2": 28.2, "asymmetry": 0.23}}}, "ground_state": {"method": "r²SCAN+rVV10", "program": "dft", "energy_above_hull_meV_per_atom": 2, "magnetic_order": "none"}, "notes_on_the_results": {"notes": ["By Löwdin's projections, O's p orbital along the axis of Vzz holds 1.69 electrons, and the two across it 1.68 each on average. These counts move charge from anions to cations, so they compare only between sites with like neighbours, and to about 0.03 electron. In our tests an imbalance of under 0.2 electron followed the gradient poorly.", "Where the asymmetry is near 1, Vzz's sign and axis say little."]}, "run_times": {"this_property": ["r²SCAN+rVV10 single point with electric field gradients (7 atoms, 200 k-points): 36 s on 4 vCPUs (Intel Xeon).", "r²SCAN+rVV10 single point (7 atoms, 200 k-points): 72 s on 4 vCPUs (Intel Xeon).", "Together these used 7.2 vCPU-minutes."]}}